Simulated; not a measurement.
{"formula": "Mg14NiZn", "space_group": "Amm2", "property": "Bader charges", "method": {"name": "r²SCAN, with Bader's analysis of the density", "program": "our DFT code", "known_error": "In our tests on over 100 crystals, our DFT code's and VASP's mean charges of an element differed by 0.01 e in the median, and by about 0.3 e at most, in perchlorates, where our DFT code's match a calculation with all the electrons."}, "notes": ["A Bader charge is not an oxidation state: in a salt it's usually smaller, and in an alloy it also counts how the atoms share the space.", "Our own script averages the atoms' charges, and gives any maximum of the density on a bond between two like atoms of a non-metal or metalloid to those atoms.", "Electrons between the atoms, as in an electride, count as an atom's unless the density has a maximum there."], "caution": "Some of these results are doubtful; see the notes after them.", "values": {"mean_charges_e": {"Mg": null, "Ni": -3.78, "Zn": -2.75}, "mean_basin_volumes_Å3": {"Mg": 13.3, "Ni": 48.0, "Zn": 42.2}, "electrons_outside_the_atoms_per_formula_unit": null}, "structure": {"cell": {"a": 9.838, "b": 6.303, "c": 10.673}, "sites": [["Mg", "2a", 0, 0, 0], ["Mg", "2a", 0, 0, 0.4994], ["Mg", "4c", 0.2489, 0, 0.6706], ["Mg", "4c", 0.2545, 0, 0.1691], ["Mg", "4d", 0, 0.2487, 0.2547], ["Mg", "4e", 0.5, 0.2474, 0.2292], ["Mg", "8f", 0.2809, 0.243, 0.9271], ["Ni", "2b", 0.5, 0, 0.0148], ["Zn", "2b", 0.5, 0, 0.5022]], "relaxed_in": "r²SCAN", "starting_structure": "a calculated one from the Alexandria database"}, "ground_state": {"method": "r²SCAN", "program": "our DFT code", "energy_above_hull_meV_per_atom": 70, "magnetic_order": "none"}, "notes_on_the_results": {"notes": ["The density has maxima away from the nuclei, whose 5.60 electrons per formula unit belong to no atom.", "Some are so faint that a small change of the density could remove them. Mg has +0.87 e with them and about +0.72 without, so its charge is not settled.", "The basins leave out 16% of the cell, where the density is under 0.001 electrons per bohr³ or belongs to no atom."]}, "run_times": {"this_property": ["Our DFT code, r²SCAN single point with Bader charges (16 atoms, 640 k-points): 47 s on 16 vCPUs (Intel Xeon)."]}}